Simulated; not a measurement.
{"formula": "WCoRuIr", "space_group": "Pmmm", "property": "relaxed structure and formation energy", "method": {"name": "r²SCAN", "program": "dft", "known_error": "On magnetic metals in our tests, it missed measured formation enthalpies by 0.08 eV per atom and volumes by 2% on average. Its competing phases and elements may have used any of our builds. Put on one zero, their energies agreed within 0.13 meV per atom in nine of ten, but about one magnetic run in fifty ended in another state."}, "notes": ["A learned potential took the relaxation's first steps, and DFT finished it. No distortion of lower symmetry was looked for, except any that an order of spins or orbitals brings, so the crystal may be unstable against one.", "The values with spin–orbit coupling rest on a further run, with no atom moved and the spins started along c. All the others leave it out.", "The hull is built from a list of measured and predicted phases of these elements, in the same method. Most of those were relaxed by a learned potential and then loosely by DFT, which in a few left the potential's cell as it was.", "In our tests the cohesive energies of 22 transition metals missed by 0.4 eV per atom on average, and a compound carries its elements' errors in proportion.", "The states at the Fermi level are averaged over about 0.1 eV.", "Our list of phases has no other structure of this formula, so none was compared.", "r²SCAN puts the magnetic metals Cr, Fe and Co too low in energy beside many of their compounds, so one that has been made can seem unstable, most of all where that element is among its competing phases. In our tests, the formation energies of CoSb, Co₂P, Zr₂Co, HfCo₂, FeGe, FeSi and Cr₃Si lay about 0.1 to 0.2 eV per atom above measured ones, but those of Pt's alloys with Cr or Fe (CrPt₃, FePt, FePt₃ and Fe₃Pt) lay about as far below."], "caution": "Some of these results are doubtful; see the notes after them.", "values": {"formation_energy_eV_per_atom": -0.088, "energy_above_hull_meV_per_atom": 115, "cohesive_energy_eV_per_atom": 6.62, "band_gap_eV": 0.0, "states_at_fermi_level_per_eV_per_atom": 0.48, "unenhanced_sommerfeld_coefficient_mJ_per_K2_per_mol_of_atoms": 1.13, "density_g_per_cm3": 16.56, "volume_Å3_per_atom": 13.44, "magnetic_order": "antiferromagnetic", "kind_of_order_is_decided_in_this_method": true, "net_moment_μB_per_formula_unit": 0.0, "formation_energy_with_spin_orbit_eV_per_atom": -0.087, "band_gap_with_spin_orbit_eV": 0.0, "states_at_fermi_level_with_spin_orbit_per_eV_per_atom": 0.49, "dimensions_of_bonding": 3, "is_polar": false, "nearest_neighbours_Å": {"Co–Ir": 2.65, "W–Ru": 2.65}, "neighbours": {"W": "4 Ru at 2.65 Å, 4 Ir at 2.67 Å and 4 Co at 2.69 Å [cuboctahedron]", "Co": "4 Ir at 2.65 Å, 4 Ru at 2.67 Å and 4 W at 2.69 Å [cuboctahedron]", "Ru": "4 W at 2.65 Å, 4 Co at 2.67 Å and 4 Ir at 2.69 Å [cuboctahedron]", "Ir": "4 Co at 2.65 Å, 4 W at 2.67 Å and 4 Ru at 2.69 Å [cuboctahedron]"}, "shortest_distances_of_other_pairs_Å": {"W–W": 3.71, "Co–Co": 3.71, "Ru–Ru": 3.71, "Ir–Ir": 3.71}, "lowest_mixture_of_other_formulas": [{"formula": "W2Ru3Ir3", "space_group": "Pm", "share_of_atoms": 0.667, "formation_energy_eV_per_atom": -0.305, "structure_is_from": "OQMD"}, {"formula": "Co", "share_of_atoms": 0.25}, {"formula": "W", "share_of_atoms": 0.083}], "energy_above_that_mixture_meV_per_atom": 115}, "structure": {"cell": {"a": 3.715, "b": 3.77, "c": 3.837}, "sites": [["W", "1a", 0, 0, 0], ["Co", "1g", 0, 0.5, 0.5], ["Ru", "1f", 0.5, 0.5, 0], ["Ir", "1d", 0.5, 0, 0.5]], "relaxed_in": "r²SCAN", "before_relaxation": {"source": "a calculated one from the Alexandria database", "space_group": "Pmmm", "cell": {"a": 3.754, "b": 3.781, "c": 3.862}, "sites": [["W", "1a", 0, 0, 0], ["Co", "1g", 0, 0.5, 0.5], ["Ru", "1f", 0.5, 0.5, 0], ["Ir", "1d", 0.5, 0, 0.5]]}}, "notes_on_the_results": {"notes": ["The formation energy is relative to bcc W, ferromagnetic fcc Co (lower in r²SCAN than its usual form), hcp Ru and fcc Ir.", "Only some starts reach its moments, and DFT often gives such a metal moments that the real one lacks, so this one's may not be real."]}, "run_times": {"relaxation_and_ground_state": ["The learned potential PET-OMat, first guess at the structure, which DFT may not use (4 atoms): 7 s on 4 vCPUs (Intel Xeon).", "r²SCAN single point, 19 runs: from 8 s (4 atoms, 640 k-points, light settings) to 47 s (8 atoms, 294 k-points, spin-polarised, light settings) on 4 vCPUs (Intel Xeon), summing to 6.3 min.", "r²SCAN single point, 2 runs (spin-polarised): 15 s (16 atoms, 160 k-points, light settings) and 47 s (8 atoms, 2,028 k-points) on 16 vCPUs.", "r²SCAN relaxation, 2 runs (4 atoms, 686 k-points, 5 steps): 15 to 17 s each on 4 vCPUs (Intel Xeon).", "r²SCAN relaxation, 4 runs: from 10 s (4 atoms, 4,056 k-points, 5 steps) to 72 s (8 atoms, 2,028 k-points, spin-polarised, 3 steps) on 16 vCPUs, summing to 2.0 min.", "r²SCAN single point with band energies (8 atoms, 2,028 k-points, bands at 342 k-points, spin-polarised): 25 s on 16 vCPUs (AMD EPYC).", "r²SCAN single point with density of states (8 atoms, 160 k-points, 1,280-point k-mesh for the density of states, spin-polarised): 25 s on 16 vCPUs (Intel Xeon).", "r²SCAN+SOC single point with density of states (8 atoms, 160 k-points, 1,280-point k-mesh for the density of states): 58 s on 16 vCPUs (Intel Xeon).", "Together these used 1.8 vCPU-hours."]}}